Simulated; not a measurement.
{"formula": "BaNb4O6", "space_group": "P4/mmm", "property": "optical response and colour of a metal", "method": {"name": "r²SCAN", "program": "dft", "known_error": "In our tests on 21 metals, its reflectance near 633 nm missed the measured one by 4 percentage points in the median, but by 19 to 28 in copper, TiN and AuAl₂, and in an earlier test by 38 in VN."}, "notes": ["The spectrum is that of independent particles, without local fields or spin–orbit coupling. The free electrons' damping isn't calculated, but taken as 0.1 eV. The transitions between bands are smeared by 0.1 eV, and their lifetimes, which would smooth peaks and dips, are left out.", "A reflectance is a flat surface's at normal incidence, and the colour is that of its mirror reflection in daylight. They and ε are means over polarisations. The film is free-standing and has that mean ε, and the sunlight is AM1.5G. The sphere is far smaller than the wavelength, and a value for a range is a mean over photon energy. The dip is the lowest clear local minimum from 390 to 750 nm, and its place is only rough.", "Correlation, which makes the electrons of a narrow d band heavier, is left out, so the real plasma energies are probably lower.", "The lowest plasmon is taken as the first energy at which ε₁ rises through zero with an ε₂ under 2, or under 5 if that zero is sharp. The strongest peak of energy loss can lie far higher. Over 8 eV ε₁ often grazes zero, so the plasmon can be many eV wide, and another zero could have counted. Its energy hasn't been tested against measurement."], "values": {"unscreened_plasma_energy_of_free_electrons_eV": 3.29, "least_unscreened_plasma_energy_over_polarisations_eV": 2.93, "polarisation_of_plasmon_and_onset": "across c", "lowest_plasmon_eV": 13.4, "interband_onset_eV": null, "reflectance_percent": {"450 nm": 31, "550 nm": 44, "633 nm": 42, "650 nm": 41}, "permittivity_at_633_nm": {"ε1": 7.1, "ε2": 14}, "dip_in_reflectance": {"wavelength_nm": 470, "reflectance_percent": 29}, "interband_ε2": {"0.5 eV": 5.9, "0.75 eV": 4.9, "1 eV": 5.3, "1.25 eV": 9.4, "1.5 eV": 10, "2 eV": 14, "3 eV": 12, "5 eV": 6.3}, "colour_CIELAB": {"L*": 71, "a*": -2, "b*": 12, "C*": 13}, "sunlight_absorbed_by_an_opaque_piece_percent": 59, "daylight_through_a_10_nm_film_percent": 37, "width_of_hyperbolic_range_eV": 0.0, "absorption_of_a_small_sphere_in_water_um2_per_um3": {"400 to 700 nm": 17, "700 to 1350 nm": 5.8}, "mean_interband_ε2_from_800_to_2500_nm": 7.4}, "structure": {"cell": {"a": 4.192, "c": 8.215}, "sites": [["Ba", "1a", 0, 0, 0], ["Nb", "2e", 0, 0.5, 0.5], ["Nb", "2h", 0.5, 0.5, 0.2536], ["O", "1b", 0, 0, 0.5], ["O", "1c", 0.5, 0.5, 0], ["O", "4i", 0, 0.5, 0.243]], "relaxed_in": "r²SCAN", "starting_structure": "a calculated one from the Materials Project"}, "ground_state": {"method": "r²SCAN", "program": "dft", "energy_above_hull_meV_per_atom": 0, "magnetic_order": "none"}, "notes_on_the_results": {"notes": ["The free electrons' plasma energy is 3.29 eV (3.5 across c and 2.9 along c). The plasmon is given for light polarised across c, where the crystal conducts best. That polarisation's ε₁ first rises through zero at 0.85 eV, but with an ε₂ of 6.7 that is too damped to count as a plasmon. The lowest zero that is sharp, or has little loss, is the plasmon at 13.40 eV. By axis, the lowest plasmons are: none under 8 eV (a zero at 0.85 eV is too damped) across c and 0.86 eV along c.", "Up to 8 eV, the mean ε₂ of the transitions between bands has local peaks of 15 at 2.0 eV, 12 at 3.0 eV and 6.3 at 5.0 eV. For light polarised across c, the ε₂ of the transitions between bands is already over 1 at 0.3 eV, the lowest energy that is looked at, so no onset is given. A clear window, in which it stays under 1 just above the plasmon, is looked for only where the plasmon lies under 5 eV.", "At 633 nm, depending on the polarisation, it reflects 44% across c and 39% along c, a contrast of 5 points.", "Between 0.5 and 5 eV, a small sphere of it in water absorbs with its most prominent peak at 3.44 eV, where its cross-section for each volume is 50 μm² per μm³ and ε is −1.5 + 4.9i for the polarisation that absorbs most. The sphere's plasmon needs ε₁ near −3.5 and a small ε₂.", "From 3.10 eV to 3.72 eV, ε₁ is negative for one polarisation and positive for another, and that is the widest of several such stretches. But to count as hyperbolic it has to be larger in size than ε₂ in both, and no such range is 0.05 eV wide. Within that stretch it comes nearest at 3.28 eV, where ε is −3.1 + 7.2i across c and 3.4 + 5.8i along c."]}, "run_times": {"this_property": ["r²SCAN single point with independent-particle optics (11 atoms, 432 k-points, 71 empty bands): 17 min on 4 vCPUs (AMD EPYC)."]}}